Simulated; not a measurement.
{"material": "Mg", "space_group": "I4/mmm (139)", "method": "Plane-wave PAW DFT in our DFT code, on a perfect, fully ordered crystal, which may really be disordered, or stable only at another pressure or temperature. The main method, r²SCAN, relaxed it at 0 K within its space group, and searched its primitive cell for a lower electronic or magnetic state. Its Fermi surface is in r²SCAN, PBEsol, LAK (the meta-GGA of Lebeda, Aschebrock and Kümmel) and HSE06, all from that structure and any moments, with no further search. Spin–orbit coupling is left out unless it's named. The interpolated bands were cut into sheets at a row of energies, for a thermal mean at 295 K, and Chambers's formula was summed over the electrons' semiclassical orbits on them, without magnetic breakdown. Except in any section on phonons, the scattering isn't calculated. Every state is assumed to have either the same mean free path λ or the same relaxation time, whose size then cancels from the weak-field Hall coefficient.", "definitions": "The Hall tensor R is that of E = (R B) × J, and is negative for electrons. Its mean is a third of its trace. The Hall density is 1/|eR|, from that mean, and counts the carriers only for a single round pocket. ρλ is the resistivity times an equal path, and its mean is that of the mean conductivity. The Hall mobility is the size of the mean R over the mean resistivity, so in an anisotropic metal it mixes directions. It's left out where the anisotropy is extreme, or puts it above the mobility for every choice of axes. The ballistic conductance is per area of the named plane. x lies along a, y in the plane of a and b, and z at right angles to both.", "tests": "Our tests, as shares of a Hall tensor's largest component (or of 0.5e-10 m³/C, if that is more), for assumed scattering: in the main method, finer meshes and sheets moved about 4,000 metals' tensors at 0 K by a median 0.3%, about one in 100 by over 10%, and the worst by 56%. Our own sum over the triangles stands in for the orbits where the usual sheets failed, where ρλ differs over tenfold between directions, or where the tensors at 0 and 295 K lie very far apart. In PBEsol, VASP with BoltzTraP2 repeated 131 cells of up to 8 atoms within a median 2.5% for equal paths and 5% for equal times, though a tenth were over about 20% off, and the worst 73%. The finer settings moved the mean transverse magnetoresistance at 100 T nm by a median 0.3% of itself and up to 20%, where it's over 0.001%. HSE06's k-mesh is twice as coarse as the others', and neither it nor the phonons' meshes were tested.", "lab_check": "Our Hall coefficients missed their lab check, which was fixed beforehand for equal paths. In 16 nonmagnetic elements at room temperature, the main method's differed from the measured ones by a median 59%, and had the wrong sign in 5 of the 14 that aren't near zero. For equal times they differed by 41%, with one of those signs wrong and another value near zero, and with the phonons' own scattering by 24% (in 15), with none wrong. Most of the measurements were taken at second hand, and one doubtful one was left out.", "series": ["Elemental metals: Hall coefficients"], "doubts": ["Some of these results are doubtful; see the notes after them."], "with_the_phonons'_scattering": {"method": "The linearised Boltzmann equation was solved at 295 K, at each functional's own 0 K lattice and without spin–orbit coupling, with harmonic phonons and their couplings from density-functional perturbation theory. It leaves out thermal expansion, anharmonicity, defects and all other scattering. The mean free path is ρλ over the resistivity, averaged over three axes.", "by_method": {"r²SCAN": {"Hall_coefficient_1e-10_m3_C": {"field along a": -0.587, "field along c": -0.588, "mean": -0.588}, "resistivity_uohm_cm": {"along a": 3.29, "along c": 3.29, "mean": 3.29}, "mean_free_path_nm": 24.8, "Hall_mobility_cm2_V_s": 18.0, "cell_lengths_A": [3.179, 3.179, 4.498]}}, "no_result": {"PBEsol": "Its harmonic phonons have imaginary modes, of up to 7.1i meV, beside which the scattering has no converged value.", "RPBE": "Its harmonic phonons have imaginary modes, of up to 7.9i meV, beside which the scattering has no converged value."}, "the_resistivity's_lab_check": "This method passed its lab check on elemental metals. At room temperature the main method differed from the measured phonon-limited resistivities of 7 nonmagnetic cubic metals by 8% on average (6 too low), and gave no value for one hexagonal one. In the one magnet, whose scattering by spins it leaves out, it was 55% too low. It differed from less certain values for Ru by 13% on average (all too low)."}, "Hall_coefficient_at_295_K_for_assumed_scattering_1e-10_m3_C": {"r²SCAN": {"equal_mean_free_paths": {"field along a": -0.29, "field along c": -0.293, "mean": -0.291}, "equal_relaxation_times": {"field along a": -0.51, "field along c": -0.511, "mean": -0.511}}, "PBEsol": {"equal_mean_free_paths": {"field along a": -0.379, "field along c": -0.382, "mean": -0.38}, "equal_relaxation_times": {"field along a": -0.627, "field along c": -0.628, "mean": -0.627}}, "LAK": {"equal_mean_free_paths": {"field along a": -0.268, "field along c": -0.271, "mean": -0.269}, "equal_relaxation_times": {"field along a": -0.487, "field along c": -0.488, "mean": -0.487}}, "HSE06": {"equal_mean_free_paths": {"field along a": -0.337, "field along c": -0.34, "mean": -0.338}, "equal_relaxation_times": {"field along a": -0.584, "field along c": -0.585, "mean": -0.584}}}, "its_mean_for_equal_paths": {"sign": "All 4 methods with a value have it negative, though they share that assumption.", "range_across_methods_1e-10_m3_C": 0.111, "as_percent_of_their_mean_size": 35.0}, "from_that_mean": {"r²SCAN": {"sign": "as of electrons", "Hall_density_1e22_per_cm3": 21.4, "Hall_density_per_atom": 4.87, "Hall_mobility_for_each_nm_of_path_cm2_V_s": 0.357}, "PBEsol": {"sign": "as of electrons", "Hall_density_1e22_per_cm3": 16.4, "Hall_density_per_atom": 3.73, "Hall_mobility_for_each_nm_of_path_cm2_V_s": 0.497}, "LAK": {"sign": "as of electrons", "Hall_density_1e22_per_cm3": 23.2, "Hall_density_per_atom": 5.27, "Hall_mobility_for_each_nm_of_path_cm2_V_s": 0.326}, "HSE06": {"sign": "as of electrons", "Hall_density_1e22_per_cm3": 18.4, "Hall_density_per_atom": 4.19, "Hall_mobility_for_each_nm_of_path_cm2_V_s": 0.432}}, "by_band_in_r²SCAN_for_equal_paths": {"about": "The bands near the Fermi level, upwards in energy, but for those with next to no part. Two that a screw axis sticks together on a face of the zone count as one.", "bands": [{"percent_of_the_conductivity": 51.9, "part_of_the_mean_Hall_coefficient_1e-10_m3_C": 1.22}, {"percent_of_the_conductivity": 48.1, "part_of_the_mean_Hall_coefficient_1e-10_m3_C": -1.52}]}, "magnetoresistance": {"about": "The rise of the resistivity in a field, in % and to no finer than 0.001, for equal paths. It depends only on the field times the path. A mean is over fields and currents along x, y and z. These values have no lab check.", "transverse_mean": {"r²SCAN": {"100 T nm": 0.91, "1000 T nm": 28.0}, "PBEsol": {"100 T nm": 0.99, "1000 T nm": 26.0}, "LAK": {"100 T nm": 0.91, "1000 T nm": 28.0}, "HSE06": {"100 T nm": 0.97, "1000 T nm": 27.0}}, "longitudinal_mean": {"r²SCAN": {"100 T nm": 0.53, "1000 T nm": 17.0}, "PBEsol": {"100 T nm": 0.59, "1000 T nm": 17.0}, "LAK": {"100 T nm": 0.53, "1000 T nm": 17.0}, "HSE06": {"100 T nm": 0.58, "1000 T nm": 17.0}}, "in_r²SCAN_at_100_T_nm": {"field along x": {"current along x": 0.49, "current along y": 1.0, "current along z": 0.86}, "field along y": {"current along x": 1.0, "current along y": 0.49, "current along z": 0.86}, "field along z": {"current along x": 0.87, "current along y": 0.87, "current along z": 0.62}}}, "Fermi_surface": {"r²SCAN": {"rho_lambda_1e-16_ohm_m2": {"along a": 8.16, "along c": 8.17, "mean": 8.16}, "mean_speed_1e5_m_s": 13.0, "ballistic_conductance_1e15_S_m2": {"(001)": 0.921, "(100)": 0.921, "(110)": 0.922, "(101)": 0.921, "(111)": 0.922}}, "PBEsol": {"rho_lambda_1e-16_ohm_m2": {"along a": 7.64, "along c": 7.66, "mean": 7.65}, "mean_speed_1e5_m_s": 12.7, "ballistic_conductance_1e15_S_m2": {"(001)": 0.984, "(100)": 0.983, "(110)": 0.985, "(101)": 0.981, "(111)": 0.984}}, "LAK": {"rho_lambda_1e-16_ohm_m2": {"along a": 8.25, "along c": 8.26, "mean": 8.25}, "mean_speed_1e5_m_s": 13.1, "ballistic_conductance_1e15_S_m2": {"(001)": 0.912, "(100)": 0.911, "(110)": 0.913, "(101)": 0.91, "(111)": 0.912}}, "HSE06": {"rho_lambda_1e-16_ohm_m2": {"along a": 7.82, "along c": 7.84, "mean": 7.83}, "mean_speed_1e5_m_s": 14.3, "ballistic_conductance_1e15_S_m2": {"(001)": 0.963, "(100)": 0.961, "(110)": 0.964, "(101)": 0.957, "(111)": 0.962}}}, "at_0_K": {"Hall_coefficient_1e-10_m3_C": {"r²SCAN": {"equal_mean_free_paths": {"field along a": -0.289, "field along c": -0.292, "mean": -0.29}, "equal_relaxation_times": {"field along a": -0.51, "field along c": -0.511, "mean": -0.511}}}, "largest_change_of_a_component_with_finer_meshes_and_sheets_in_r²SCAN": {"equal_mean_free_paths": {"1e-10_m3_C": 0.0, "percent_of_the_largest_component": 0.1}, "equal_relaxation_times": {"1e-10_m3_C": 0.001, "percent_of_the_largest_component": 0.1}}}, "copper_calculated_likewise": {"Hall_coefficient_at_295_K_1e-10_m3_C": {"with_the_phonons'_scattering": {"r²SCAN": -0.399, "PBEsol": -0.389, "RPBE": -0.477}, "equal_mean_free_paths": {"r²SCAN": -0.357, "PBEsol": -0.358, "LAK": -0.35, "HSE06": -0.375}, "equal_relaxation_times": {"r²SCAN": -0.452, "PBEsol": -0.453, "LAK": -0.444, "HSE06": -0.472}}, "transverse_magnetoresistance_at_100_T_nm_percent": {"r²SCAN": 0.027, "PBEsol": 0.027, "LAK": 0.027, "HSE06": 0.028}}, "structure_in_r²SCAN": {"conventional_cell": {"lengths_A": [3.179, 3.179, 4.498], "angles_deg": [90.0, 90.0, 90.0]}, "primitive_vectors_A": [[-1.5895, 1.5895, 2.249], [1.5895, -1.5895, 2.249], [1.5895, 1.5895, -2.249]], "fractional_sites": [["Mg", 0.0, 0.0, 0.0]]}, "notes_on_the_results": {"doubts": ["In r²SCAN it relaxed from that space group into Fm-3m (225).", "Its lattice has imaginary harmonic phonons at 295 K in PBEsol and RPBE, of up to 7.9i meV. Whether the real crystal keeps this structure wasn't calculated. But those methods relax it to another shape, with a c axis over a fifth shorter, and the phonons are that one's.", "In r²SCAN its bands' parts of the mean Hall coefficient for equal paths nearly cancel, so unequal scattering could change even its sign."]}, "run_times": ["r²SCAN relaxation of the crystal, with a search for lower electronic states, in our DFT code (1 atoms): 179 s on 32 vCPUs (AMD EPYC 9755).", "r²SCAN Fermi sheets at 295 K, with their orbits in a magnetic field, in our DFT code (1 atoms): 61 s on 16 vCPUs (AMD EPYC 9R45).", "r²SCAN Fermi sheets at 0 K, with their orbits in a magnetic field, in our DFT code, 2 runs (1 atoms): 11 to 27 s each on 16 vCPUs (AMD EPYC, Intel Xeon).", "PBEsol Fermi sheets at 295 K, with their orbits in a magnetic field, in our DFT code (1 atoms): 77 s on 16 vCPUs (Intel Xeon).", "LAK Fermi sheets at 295 K, with their orbits in a magnetic field, in our DFT code (1 atoms): 78 s on 16 vCPUs (AMD EPYC).", "HSE06 Fermi sheets at 295 K, with their orbits in a magnetic field, in our DFT code (1 atoms): 69 s on 16 vCPUs (AMD EPYC).", "r²SCAN phonons and their Hall coefficient, in our DFT code (1 atoms): 209 s on 32 vCPUs (Intel Xeon).", "PBEsol relaxation of the crystal, with a search for lower electronic states, in our DFT code (1 atoms): 265 s on 32 vCPUs (Intel Xeon).", "PBEsol phonons and their Hall coefficient, in our DFT code (1 atoms): 554 s on 32 vCPUs (AMD EPYC 9755).", "RPBE relaxation of the crystal, with a search for lower electronic states, in our DFT code (1 atoms): 100 s on 32 vCPUs (AMD EPYC 9755).", "RPBE phonons and their Hall coefficient, in our DFT code (1 atoms): 149 s on 32 vCPUs (Intel Xeon)."]}